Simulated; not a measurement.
{"material": "amorphous Hf₅₀Ti₃₂La₁₈ oxide", "family": "amorphous high-κ oxides", "design": {"base": "Hf", "second": "Ti", "second_percent": 32, "third": "La", "third_percent": 18, "fourth": null, "fourth_percent": 0, "nitrogen": 0}, "nominal_atomic_percent": {"Hf": 17.18, "La": 6.19, "O": 65.64, "Ti": 11.0}, "method": "One cell of this glass, which learned potentials quenched from the melt and DFT then relaxed. One cell's values scatter about the glass's. Springs kept the hot anions from pairing. So fast a quench leaves more disorder than a real glass has, and the composition may really crystallise or unmix. VASP then calculated the cells in r²SCAN+rVV10 at one k-point, without spin. A cell counts as relaxed if no force is over 0.15 eV/Å. A learned potential proposes how the ions follow a strain or a field, and directions in which it slides are pinned. That can leave one cell's modulus a fifth too high. The moduli are Voigt's averages, an upper bound. Neighbours are counted within 1.32 times the cation's usual distance to its three nearest anions, and their means are over the cations. The mean bond length averages each kind of bond's median. The formation energy is from the elements' crystals and molecules, whose runs had their own cutoff and k-meshes, with no correction. The electrons' responses are plain r²SCAN's. The spectrum is of independent electrons on a finer mesh, with the empty bands raised by HSE06's shift. Tauc's line is fitted where α is 30,000 to 200,000 per cm, and no gap is given where it ends well below the cells' lowest transitions. The index is at 633 nm, from ε∞ in a finite field, with that spectrum's dispersion.", "check_against_measurements": {"summary": "Against measurements on dense films and bulk glasses of oxides and oxynitrides, this method's mean error, and its root-mean-square error in a change, were: density 1% low and 5% (45 cases); Young's modulus 18% low and 21% (29 cases); index 1% high and 3% (34 cases); dielectric constant κ 3% low and 37% (76 cases); Tauc gap 13% low and 23% (31 cases, and 1 with no value). Over amorphous materials of all sorts, they were 1% high and 2% for 50 bond lengths, and 1% high and 13% for 53 coordination numbers. No formation energy or thermal conductivity was compared.", "properties": {"density": {"bar": "met", "least_change_taken_as_resolved": "12%"}, "Young's modulus": {"bar": "missed, with an error in a change of 21% (23% among films), against a bar of 11% and 64% for predicting no change", "least_change_taken_as_resolved": "26%"}, "refractive index": {"bar": "missed, with an error in a change of 4.1% among films, against a bar of 3.5% and 19% for predicting no change", "least_change_taken_as_resolved": "7%"}, "dielectric constant κ": {"bar": "missed, with an error in a change of 37% (45% among films), against a bar of 15% and 90% for predicting no change", "least_change_taken_as_resolved": "57%"}, "Tauc gap": {"bar": "missed, with an error in a change of 23%, against a bar of 9% and 39% for predicting no change", "least_change_taken_as_resolved": "26%"}, "mean bond length": {"bar": "missed, with an error in a change of 2.7% among films, against a bar of 2% and 22% for predicting no change", "least_change_taken_as_resolved": "4%"}, "mean coordination number": {"bar": "missed, with an error in a change of 13% (15% among films), against a bar of 10% and 69% for predicting no change", "least_change_taken_as_resolved": "17%"}}}, "atoms_in_the_cell": {"Hf": 17, "La": 6, "O": 65, "Ti": 11}, "density_g_per_cm3": 7.019, "youngs_modulus_gpa": 107.488, "mean_coordination": 6.235, "mean_bond_length_angstrom": 2.126, "formation_energy_ev_per_atom": -3.617, "static_dielectric_constant": 22.534, "refractive_index": 2.138, "tauc_gap_ev": 4.456, "bulk_modulus_gpa": 104.206, "shear_modulus_gpa": 40.467, "electronic_dielectric_constant": 4.403, "hse06_gap_between_levels_at_gamma_ev": 4.292, "failures": [], "structure_from_the_learned_potential": {"cubic_cell_side_angstrom": 10.939, "positions_angstrom": {"Hf": [[10.657, 0.06, 5.163], [4.543, 7.731, 3.847], [1.981, 7.871, 6.615], [6.915, 5.202, 10.162], [8.047, 9.939, 7.881], [7.781, 9.813, 0.207], [10.182, 1.126, 2.321], [0.435, 9.751, 0.677], [4.264, 0.456, 10.8], [9.38, 7.337, 9.65], [1.905, 4.92, 8.639], [0.713, 7.996, 3.455], [9.578, 7.816, 5.888], [7.272, 5.208, 7.052], [7.838, 2.04, 9.225], [7.529, 6.516, 2.232], [5.306, 8.018, 8.767]], "La": [[6.544, 2.609, 1.765], [2.497, 2.508, 3.116], [6.587, 2.123, 5.703], [7.669, 9.672, 3.7], [10.212, 4.398, 0.601], [4.182, 10.527, 6.637]], "O": [[0.619, 4.212, 7.258], [0.409, 9.067, 5.33], [1.858, 6.941, 8.619], [6.657, 3.611, 8.527], [9.272, 2.901, 2.403], [5.934, 6.248, 8.198], [6.295, 0.799, 3.617], [2.486, 5.827, 6.541], [5.88, 1.615, 10.172], [5.246, 9.544, 4.643], [3.616, 8.23, 10.417], [9.588, 8.837, 0.188], [1.025, 0.954, 8.992], [3.759, 10.569, 8.978], [3.29, 2.178, 10.121], [8.75, 9.745, 5.911], [2.222, 10.921, 0.191], [5.104, 4.237, 10.419], [8.485, 3.686, 6.112], [0.051, 9.923, 2.645], [8.233, 0.216, 1.628], [9.114, 0.625, 4.08], [0.981, 8.945, 9.814], [4.385, 6.017, 4.799], [9.498, 2.902, 8.588], [3.638, 4.153, 8.049], [8.057, 6.601, 5.961], [4.388, 1.123, 1.808], [0.86, 2.571, 1.429], [7.633, 1.001, 7.413], [9.61, 7.891, 3.802], [10.66, 0.675, 0.386], [6.544, 7.345, 3.745], [8.372, 0.092, 9.617], [5.718, 4.231, 6.127], [4.318, 6.839, 1.97], [0.262, 6.657, 6.095], [6.152, 9.485, 7.582], [5.704, 6.898, 10.654], [7.991, 3.442, 10.85], [0.689, 1.173, 3.82], [7.19, 3.483, 3.834], [7.076, 8.424, 1.542], [4.332, 9.33, 2.283], [1.022, 5.948, 3.664], [3.924, 8.14, 7.281], [10.666, 3.806, 4.873], [4.828, 1.808, 7.464], [4.047, 3.917, 2.024], [6.382, 5.092, 1.457], [0.098, 6.324, 10.348], [0.951, 3.58, 9.936], [5.67, 9.855, 10.857], [2.635, 3.854, 5.023], [8.442, 5.703, 8.752], [7.543, 8.48, 9.435], [10.608, 1.354, 6.594], [2.579, 8.109, 4.585], [2.725, 5.613, 10.752], [9.056, 5.406, 2.942], [9.623, 8.406, 7.914], [1.331, 7.952, 1.402], [3.619, 0.804, 4.511], [1.905, 9.856, 7.246], [8.445, 6.233, 0.311]], "Ti": [[10.158, 3.064, 6.926], [4.685, 10.928, 3.345], [4.341, 5.197, 0.901], [8.948, 3.929, 3.946], [3.935, 4.786, 5.957], [1.919, 10.35, 9.011], [1.051, 5.07, 5.248], [4.92, 8.261, 0.803], [1.857, 7.246, 10.534], [1.368, 1.891, 10.555], [4.741, 2.873, 8.911]]}}, "structure_relaxed_by_dft": {"cubic_cell_side_angstrom": 10.874, "positions_angstrom": {"Hf": [[10.6, 0.014, 5.196], [4.557, 7.726, 3.875], [1.955, 7.855, 6.515], [6.89, 5.183, 10.137], [8.0, 9.883, 7.79], [7.764, 9.72, 0.143], [10.167, 1.091, 2.344], [0.409, 9.683, 0.638], [4.224, 0.394, 10.738], [9.385, 7.249, 9.524], [1.745, 4.973, 8.643], [0.701, 7.928, 3.362], [9.478, 7.702, 5.789], [7.184, 5.144, 7.003], [7.724, 2.009, 9.18], [7.666, 6.512, 2.291], [5.265, 8.034, 8.684]], "La": [[6.419, 2.704, 1.727], [2.475, 2.539, 3.175], [6.524, 2.073, 5.615], [7.643, 9.662, 3.619], [10.108, 4.298, 0.546], [4.117, 10.539, 6.587]], "O": [[0.562, 4.155, 7.242], [0.339, 8.908, 5.237], [2.009, 7.003, 8.586], [6.583, 3.631, 8.523], [9.146, 2.806, 2.368], [5.843, 6.291, 8.0], [6.311, 0.849, 3.472], [2.407, 5.816, 6.563], [5.863, 1.568, 10.176], [5.234, 9.566, 4.621], [3.61, 8.237, 10.386], [9.534, 8.713, 0.144], [1.006, 0.97, 8.934], [3.676, 10.47, 8.913], [3.279, 2.115, 10.076], [8.674, 9.655, 5.811], [2.182, 10.813, 0.199], [5.114, 4.163, 10.487], [8.41, 3.572, 6.137], [0.029, 9.855, 2.609], [8.288, 0.077, 1.628], [9.088, 0.682, 4.112], [0.904, 8.89, 9.694], [4.405, 6.095, 4.948], [9.45, 2.872, 8.665], [3.537, 4.171, 8.111], [8.077, 6.355, 5.775], [4.278, 1.15, 1.792], [0.837, 2.516, 1.495], [7.598, 1.018, 7.351], [9.463, 7.781, 3.648], [10.585, 0.681, 0.358], [6.55, 7.361, 3.708], [8.347, 0.082, 9.528], [5.631, 4.124, 6.121], [4.29, 6.85, 2.003], [0.204, 6.582, 6.186], [6.097, 9.496, 7.507], [5.624, 6.834, 10.527], [7.917, 3.424, 10.809], [0.76, 1.076, 3.867], [7.129, 3.557, 3.834], [7.004, 8.322, 1.453], [4.405, 9.332, 2.246], [1.003, 5.935, 3.729], [3.873, 8.187, 7.169], [10.606, 3.72, 4.849], [4.799, 1.8, 7.495], [4.068, 3.945, 2.121], [6.402, 5.18, 1.494], [0.155, 6.111, 9.983], [0.997, 3.524, 9.937], [5.661, 9.756, 10.687], [2.622, 3.878, 5.068], [8.348, 5.668, 8.675], [7.5, 8.404, 9.311], [10.519, 1.272, 6.649], [2.554, 8.119, 4.486], [2.731, 5.594, 10.755], [9.158, 5.274, 2.846], [9.541, 8.335, 7.788], [1.286, 7.874, 1.341], [3.765, 0.989, 4.539], [1.797, 9.878, 7.085], [8.468, 6.204, 0.3]], "Ti": [[10.04, 2.977, 6.978], [4.692, 0.069, 3.306], [4.319, 5.209, 0.952], [8.916, 3.845, 3.903], [3.9, 4.801, 6.035], [1.837, 10.285, 8.882], [0.999, 5.017, 5.303], [5.022, 8.207, 0.841], [1.999, 7.272, 10.437], [1.35, 1.835, 10.539], [4.655, 2.898, 8.906]]}}, "run_times": ["melt and quench on the learned potential PET-MAD-S 1.6 (with VASP's single points, to correct its pressure), 6 runs (99 atoms): 7,313 to 14,663 s each on 4 vCPUs (AMD EPYC).", "r²SCAN+rVV10 relaxation in VASP, 6 runs (99 atoms): 715 to 3,527 s each on 16 vCPUs (AMD EPYC, Intel Xeon).", "r²SCAN response to a field in VASP, 4 runs (99 atoms): 2,209 to 3,657 s each on 16 vCPUs (AMD EPYC, Intel Xeon).", "r²SCAN+rVV10 force constants in VASP, 4 runs (99 atoms): 822 to 1,049 s each on 16 vCPUs (AMD EPYC, Intel Xeon).", "r²SCAN+rVV10 elastic constants in VASP, 5 runs (99 atoms): 1,598 to 2,086 s each on 16 vCPUs (AMD EPYC, Intel Xeon).", "HSE06 levels in VASP, 4 runs (99 atoms): 238 to 597 s each on 16 vCPUs (AMD EPYC).", "r²SCAN optical spectrum in VASP, 4 runs (99 atoms): 1,094 to 1,331 s each on 16 vCPUs (AMD EPYC).", "r²SCAN+rVV10 elastic constants in VASP, with no result: 2,387 s on 16 vCPUs (AMD EPYC)."]}